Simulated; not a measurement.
{"series": "Metals at charge +2 in amorphous silicon oxycarbide with 9% C and no H", "what_changes": "the metal", "about": "These values are gathered from the members' own records, and the series may have further members that aren't given here. A pair of members is compared in the methods that have both. The methods disagree on it if two put it in opposite orders, each by more than any stated margin, and it's otherwise too close to tell if one is within that margin. Signs are counted likewise. A percentage is null where the mean size is within the margin. Agreement between methods doesn't show that they're right.", "quantities": [{"quantity": "the barrier to moving 10 Å from the lowest site, in eV", "methods_and_checks": ["Plane-wave PAW DFT, at Γ, as means over one to four periodic amorphous cells. The cells were quenched by a learned potential, or built by bond switching with an assumed chemistry and annealed by one, and then relaxed by DFT. r²SCAN found the structures. The other methods are single points at its lowest sites and its one or two highest tops, and may themselves prefer others. DD-PBE0 is PBE0 with 1/ε∞ of exact exchange. The guest is one added atom, and a charge is the whole cell's. The barriers missed their check, as singly charged ions' barriers in SiO₂ and As₂Se₃ were about a quarter too low, and most other films and charges are unchecked. Cells scatter by about 20%, and barriers over 2.8 eV are usually too high, as lower chains are missed."], "members": [{"member": "Ca", "note": "r²SCAN's cells give 1.84, 1.45 and 1.37.", "r²SCAN": 1.56, "r²SCAN+rVV10": 1.59, "PBEsol": 1.48, "HSE06": 1.49, "DD-PBE0": 1.54}, {"member": "Sr", "r²SCAN": 1.28, "r²SCAN+rVV10": 1.34, "PBEsol": 1.26, "DD-PBE0": 1.27}, {"member": "Ba", "r²SCAN": 1.02, "r²SCAN+rVV10": 1.07, "PBEsol": 1.05, "HSE06": 0.96, "DD-PBE0": 1.0}]}]}